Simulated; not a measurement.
{"material": "P-6m2 TaN(10-10) on P6/mmm La₁₀Si₈O₃(10-10)", "family": "joints between two conductors", "design": {"substrate": "La10Si8O3", "film": "TaN P-6m2", "fit": 1}, "method": "One abrupt interface between two stoichiometric slabs in vacuum, at 0 K, with the film strained to the substrate. Indices are on the axes of each space group's standard setting. Each crystal was relaxed beforehand in r²SCAN+rVV10 in VASP. The learned potential PET-MAD ranked its faces and endings, and with D3 chose the arrangement, and but for magnetic metals and some other magnets set the film's thinning and inner displacements and each slab's far face, which DFT holds as they are. r²SCAN+rVV10 in our DFT code (PAW, 480 eV, dipole correction) relaxed up to 6 Å on each side of the interface, and the same atoms of each slab alone, for up to three pairs of endings. The values are those of the pair with the highest work of separation less the cost of its two cuts, which is the potential's less what the bare slabs gain in DFT.", "check_against_measurements": {"summary": "The works were compared with published values for 30 pairs. The 6 pairs of solid elements, whose values rest on estimated surface energies, were 0.27 J/m² off (root mean square), but the 24 of a metal on a carbide, nitride or boride, mostly measured as liquid drops and then raised by 28% (the median by which the solid metals' calculated surface energies exceed their liquids' measured surface tensions), were 1.3 J/m² too high on average, and their differences hardly beat predicting none (1.15 against 1.26 J/m²). The work functions of 41 faces, nearly all of elements, were 0.31 eV off, and 0.11 eV too low on average. Works between other compounds, and the distance, are unchecked. About a fifth of the library was added after this comparison: most of its magnets, ordered alloys and semimetals, every crystal of over 24 atoms, and those with Pr, Nd or a noble gas.", "properties": {"work of separation": {"bar": "missed, with an error in a change of 1.18 J/m², against a bar of 0.45 and 1.44 for predicting no change", "least_change_taken_as_resolved": "1.45 J/m²"}, "contact potential": {"bar": "missed, with an error in a change of 0.41 eV, against a bar of 0.30 and 0.82 for predicting no change", "least_change_taken_as_resolved": "0.45 eV"}}}, "warnings": ["Nothing tests whether the two crystals would react, or whether this interface could be grown. Other faces, endings or oxygen contents can give very different values."], "substrate": {"formula": "La10Si8O3", "space_group": "P6/mmm", "lattice_lengths_A": [10.943, 10.943, 4.663], "face": "(10-10)", "cells_in_the_ending": 1, "outer_planes_before_relaxing": "La₂Si₂, Si at 1.2 Å, La at 2.0 Å, La₂O₂ at 2.7 Å", "bare_work_function_eV": 2.99}, "film": {"formula": "TaN", "space_group": "P-6m2", "lattice_lengths_A": [2.931, 2.931, 2.881], "face": "(10-10)", "cells_in_the_ending": 1, "outer_planes_before_relaxing": "N, Ta at 0.8 Å, N at 2.5 Å", "note": "The lattice lengths are the unstrained crystal's, and the bare levels the strained film's.", "bare_work_function_eV": 5.44}, "fit": "12 cells of TaN(10-10) on 2 of La₁₀Si₈O₃(10-10), with [1-21-9] along [0001], in 102.0 Å² and 204 atoms; the film is strained by +4.5% and −3.6% in the plane and +0.0% along its normal", "values": {"work_of_separation_J_per_m2": 1.83, "shortest_distance_across_A": 1.86, "contact_potential_eV": 2.44}, "standard_errors": {}, "definitions": {"work_of_separation_J_per_m2": "The energy to part the interface into two relaxed slabs, with the film still strained.", "shortest_distance_across_A": "The shortest distance between an atom of the substrate and one of the film.", "contact_potential_eV": "The film's work function less the substrate's, on the bare faces that join."}, "search": ["the learned potential PET-MAD, with D3's dispersion, relaxed 30 placings of 3 pairs of endings, and has a work of separation of 1.86 J/m² for this one", "La₁₀Si₈O₃ ends, before relaxing and in one cell of its face, in La₂Si₂, Si at 1.2 Å, La at 2.0 Å, La₂O₂ at 2.7 Å", "TaN ends, before relaxing and in one cell of its face, in N, Ta at 0.8 Å, N at 2.5 Å"], "other_endings": ["in the same DFT with La₁₀Si₈O₃ ending in LaO, La at 0.8 Å, Si at 1.6 Å, La₂Si₂ at 2.7 Å, which ranks 0.24 J/m² behind: contact potential +3.03 eV and work of separation 1.57 J/m² (its joined cell's furthest atom, of La, moved 0.89 Å)", "in the same DFT with La₁₀Si₈O₃ ending in La₂Si₂O, La₂Si₂ at 2.0 Å, which ranks 0.39 J/m² behind: contact potential +2.43 eV and work of separation 1.45 J/m² (its joined cell's furthest atom, of O, moved 0.75 Å)"], "bonding": "shortest distance across 1.86 Å (N–Si, the film's atom first); contacts within 1.17 times their covalent radii and 0.7 Å of both atoms' shortest: N–Si 2.0 per nm² at 1.86 Å, N–La 7.8 per nm² at 2.47–2.80 Å, Ta–La 2.0 per nm² at 3.23 Å, Ta–Si 2.0 per nm² at 3.27 Å", "structure": {"cell_A": [[-9.325, 0.0, 0.0], [-4.663, -10.943, 0.0], [0.0, 0.0, 43.2]], "symbols": "La La Si Si O La La Si Si Si La La La O O La Si Si Si La La La La Si Si O La La Si Si Si La La La O O La Si Si Si La La La La Si Si O La La Si Si Si La La La O O La Si Si Si La La La La Si Si O La La Si Si Si La La La O O La Si Si Si La La Ta N Ta N Ta N Ta N Ta N Ta N Ta N Ta N Ta N Ta N Ta N Ta N Ta N Ta N Ta N Ta N Ta N Ta N Ta N Ta N Ta N Ta N Ta N Ta N Ta N Ta N Ta N Ta N Ta N Ta N Ta N Ta N Ta N Ta N Ta N Ta N Ta N Ta N Ta N Ta N Ta N Ta N Ta N Ta N Ta N Ta N Ta N Ta N Ta N Ta N Ta N Ta N Ta N Ta N Ta N Ta N Ta N Ta N Ta N Ta N", "substrate_atoms": 84, "positions_from_the_learned_potential_A": [[-9.33, -10.94, 6.79], [-6.99, -5.47, 6.56], [-7.0, -8.66, 6.68], [-6.99, -2.29, 6.67], [-9.33, -5.47, 7.14], [-9.32, -7.46, 8.61], [-9.33, -3.48, 8.61], [-7.0, -1.19, 8.73], [-6.99, -9.76, 8.73], [-7.0, -5.47, 9.81], [-4.66, -0.0, 10.66], [-6.99, -2.74, 11.42], [-6.99, -8.21, 11.42], [-9.33, -2.74, 11.42], [-9.33, -8.21, 11.42], [-9.33, -5.47, 12.18], [-6.99, -0.0, 13.0], [-6.99, -4.28, 14.1], [-6.99, -6.66, 14.1], [-9.33, -8.92, 14.17], [-9.33, -2.02, 14.17], [-9.33, -5.47, 16.16], [-6.99, -10.94, 16.16], [-6.99, -3.09, 16.16], [-6.99, -7.85, 16.16], [-9.33, -10.94, 16.16], [-9.33, -2.02, 18.15], [-9.33, -8.92, 18.15], [-6.99, -6.66, 18.22], [-6.99, -4.28, 18.22], [-6.99, -10.91, 19.24], [-9.3, -5.47, 20.09], [-7.03, -8.26, 21.05], [-6.96, -2.67, 21.06], [-9.32, -8.31, 20.72], [-9.28, -2.59, 20.81], [-4.65, -0.0, 21.57], [-6.99, -5.47, 22.24], [-7.16, -9.81, 23.88], [-6.83, -1.15, 23.89], [-9.35, -3.38, 23.63], [-9.54, -7.44, 23.58], [-4.66, -10.94, 6.79], [-2.33, -5.47, 6.56], [-11.66, -8.66, 6.68], [-2.33, -2.29, 6.67], [-4.67, -5.47, 7.14], [-4.66, -7.46, 8.61], [-4.66, -3.48, 8.61], [-2.33, -1.19, 8.73], [-11.66, -9.76, 8.73], [-2.34, -5.47, 9.81], [-0.0, -0.0, 10.66], [-2.33, -2.74, 11.42], [-11.66, -8.21, 11.42], [-4.66, -2.74, 11.42], [-4.66, -8.21, 11.42], [-4.66, -5.47, 12.18], [-2.33, -0.0, 13.0], [-2.33, -4.28, 14.1], [-11.66, -6.66, 14.1], [-4.66, -8.92, 14.17], [-4.66, -2.02, 14.17], [-4.66, -5.47, 16.16], [-11.66, -10.94, 16.16], [-2.33, -3.09, 16.16], [-11.66, -7.85, 16.16], [-4.66, -10.94, 16.16], [-4.66, -2.02, 18.15], [-4.66, -8.92, 18.15], [-11.66, -6.66, 18.22], [-2.33, -4.28, 18.22], [-7.01, -0.04, 19.23], [-4.69, -5.47, 20.09], [-11.68, -8.27, 20.85], [-2.31, -2.7, 20.86], [-4.71, -8.36, 20.82], [-4.66, -2.62, 20.71], [-0.0, -0.0, 21.59], [-11.66, -5.48, 22.22], [-11.67, -9.84, 23.28], [-2.31, -1.13, 23.3], [-4.45, -3.54, 23.59], [-4.63, -7.59, 23.62], [-5.43, -9.11, 36.64], [-7.38, -10.02, 35.8], [-6.02, -10.48, 34.13], [-3.31, -0.45, 33.27], [-5.44, -9.11, 31.6], [-7.38, -10.02, 30.74], [-6.02, -10.48, 29.03], [-3.3, -0.44, 28.15], [-1.92, -0.93, 26.35], [-7.37, -9.97, 25.69], [-4.27, -6.37, 36.64], [-6.21, -7.28, 35.8], [-4.85, -7.74, 34.13], [-6.8, -8.65, 33.27], [-4.28, -6.37, 31.6], [-6.22, -7.28, 30.74], [-4.86, -7.75, 29.06], [-6.8, -8.66, 28.21], [-5.42, -9.11, 26.5], [-6.16, -7.27, 25.75], [-3.1, -3.63, 36.64], [-5.05, -4.55, 35.8], [-3.69, -5.0, 34.13], [-5.64, -5.92, 33.27], [-3.11, -3.64, 31.6], [-5.05, -4.55, 30.74], [-3.7, -5.01, 29.08], [-5.65, -5.91, 28.23], [-4.25, -6.32, 26.57], [-5.03, -4.53, 25.77], [-1.94, -0.9, 36.64], [-3.88, -1.81, 35.8], [-2.52, -2.27, 34.13], [-4.47, -3.18, 33.27], [-1.95, -0.9, 31.6], [-3.89, -1.81, 30.74], [-2.53, -2.26, 29.04], [-4.48, -3.18, 28.24], [-3.08, -3.64, 26.56], [-3.95, -1.89, 25.76], [-9.32, -10.93, 36.64], [-6.6, -0.9, 35.8], [-5.24, -1.36, 34.13], [-7.19, -2.27, 33.27], [-9.33, -10.93, 31.6], [-6.61, -0.9, 30.74], [-5.25, -1.35, 29.04], [-7.19, -2.27, 28.21], [-5.83, -2.75, 26.53], [-6.61, -0.96, 25.69], [-8.15, -8.19, 36.64], [-10.1, -9.1, 35.8], [-8.74, -9.56, 34.13], [-10.69, -10.48, 33.27], [-8.16, -8.2, 31.6], [-10.1, -9.11, 30.74], [-8.74, -9.57, 29.04], [-10.69, -10.48, 28.15], [-9.32, -10.94, 26.44], [-10.04, -9.04, 25.75], [-6.99, -5.46, 36.64], [-8.93, -6.37, 35.8], [-7.57, -6.83, 34.13], [-9.52, -7.74, 33.27], [-7.0, -5.46, 31.6], [-8.94, -6.37, 30.74], [-7.57, -6.84, 29.05], [-9.51, -7.74, 28.24], [-8.16, -8.18, 26.53], [-8.95, -6.41, 25.77], [-5.82, -2.72, 36.64], [-7.77, -3.63, 35.8], [-6.41, -4.09, 34.13], [-8.36, -5.01, 33.27], [-5.83, -2.73, 31.6], [-7.77, -3.64, 30.74], [-6.42, -4.1, 29.05], [-8.33, -5.01, 28.23], [-6.99, -5.47, 26.45], [-7.83, -3.66, 25.75], [-12.04, -10.02, 36.64], [-4.66, -10.93, 35.8], [-7.96, -0.44, 34.13], [-0.59, -1.36, 33.27], [-12.05, -10.02, 31.6], [-4.66, -10.93, 30.74], [-7.97, -0.45, 29.03], [-0.6, -1.37, 28.21], [-8.57, -1.82, 26.5], [-4.66, -10.94, 25.83], [-10.87, -7.28, 36.64], [-3.49, -8.19, 35.8], [-11.46, -8.65, 34.13], [-4.08, -9.57, 33.27], [-10.88, -7.29, 31.6], [-3.5, -8.2, 30.74], [-11.46, -8.67, 29.04], [-13.39, -9.56, 28.21], [-12.07, -10.0, 26.36], [-3.54, -8.14, 25.81], [-9.71, -4.55, 36.64], [-2.33, -5.46, 35.8], [-10.29, -5.92, 34.13], [-2.92, -6.83, 33.27], [-9.72, -4.55, 31.6], [-2.33, -5.46, 30.74], [-10.3, -5.92, 29.08], [-2.92, -6.84, 28.26], [-10.9, -7.29, 26.56], [-2.33, -5.47, 25.87], [-8.54, -1.81, 36.64], [-1.16, -2.72, 35.8], [-9.13, -3.18, 34.13], [-1.75, -4.09, 33.27], [-8.55, -1.81, 31.6], [-1.17, -2.73, 30.74], [-9.13, -3.18, 29.06], [-1.75, -4.09, 28.27], [-9.74, -4.61, 26.57], [-10.45, -2.8, 25.81]], "relaxed_positions_A": [[-9.33, -10.94, 6.79], [-6.99, -5.47, 6.56], [-7.0, -8.66, 6.68], [-6.99, -2.29, 6.67], [-9.33, -5.47, 7.14], [-9.32, -7.46, 8.61], [-9.33, -3.48, 8.61], [-7.0, -1.19, 8.73], [-6.99, -9.76, 8.73], [-7.0, -5.47, 9.81], [-4.66, -0.0, 10.66], [-6.99, -2.74, 11.42], [-6.99, -8.21, 11.42], [-9.33, -2.74, 11.42], [-9.33, -8.21, 11.42], [-9.33, -5.47, 12.18], [-6.99, 0.0, 13.0], [-6.99, -4.28, 14.1], [-6.99, -6.66, 14.1], [-9.33, -8.92, 14.17], [-9.33, -2.02, 14.17], [-9.33, -5.47, 16.16], [-6.99, -10.94, 16.16], [-6.99, -3.09, 16.16], [-6.99, -7.85, 16.16], [-9.33, -10.94, 16.16], [-9.33, -2.02, 18.15], [-9.33, -8.92, 18.15], [-6.99, -6.66, 18.22], [-6.99, -4.28, 18.22], [-6.99, -10.9, 19.24], [-9.28, -5.47, 20.08], [-7.02, -8.29, 21.09], [-6.97, -2.65, 21.08], [-9.31, -8.3, 20.67], [-9.27, -2.61, 20.69], [-4.66, -0.0, 21.6], [-6.99, -5.47, 22.39], [-7.15, -9.84, 23.95], [-6.84, -1.1, 23.95], [-9.27, -3.35, 23.72], [-9.5, -7.4, 23.65], [-4.66, -10.94, 6.79], [-2.33, -5.47, 6.56], [-11.66, -8.66, 6.68], [-2.33, -2.29, 6.67], [-4.67, -5.47, 7.14], [-4.66, -7.46, 8.61], [-4.66, -3.48, 8.61], [-2.33, -1.19, 8.73], [-11.66, -9.76, 8.73], [-2.34, -5.47, 9.81], [-0.0, -0.0, 10.66], [-2.33, -2.74, 11.42], [-11.66, -8.21, 11.42], [-4.66, -2.74, 11.42], [-4.66, -8.21, 11.42], [-4.66, -5.47, 12.18], [-2.33, 0.0, 13.0], [-2.33, -4.28, 14.1], [-11.66, -6.66, 14.1], [-4.66, -8.92, 14.17], [-4.66, -2.02, 14.17], [-4.66, -5.47, 16.16], [-11.66, -10.94, 16.16], [-2.33, -3.09, 16.16], [-11.66, -7.85, 16.16], [-4.66, -10.94, 16.16], [-4.66, -2.02, 18.15], [-4.66, -8.92, 18.15], [-11.66, -6.66, 18.22], [-2.33, -4.28, 18.22], [-7.0, -0.04, 19.24], [-4.7, -5.47, 20.08], [-11.68, -8.21, 20.9], [-2.31, -2.73, 20.9], [-4.72, -8.33, 20.69], [-4.68, -2.64, 20.67], [-0.0, -0.0, 21.57], [-11.66, -5.47, 22.29], [-11.67, -9.84, 23.26], [-2.31, -1.11, 23.26], [-4.48, -3.54, 23.65], [-4.72, -7.59, 23.72], [-5.43, -9.11, 36.73], [-7.38, -10.02, 35.89], [-6.02, -10.48, 34.22], [-3.31, -0.45, 33.36], [-5.44, -9.12, 31.69], [-7.38, -10.03, 30.83], [-6.02, -10.49, 29.13], [-3.3, -0.45, 28.23], [-1.92, -0.93, 26.5], [-7.38, -9.98, 25.79], [-4.27, -6.38, 36.73], [-6.21, -7.29, 35.89], [-4.85, -7.75, 34.22], [-6.8, -8.66, 33.36], [-4.27, -6.38, 31.69], [-6.22, -7.29, 30.83], [-4.86, -7.75, 29.16], [-6.8, -8.66, 28.28], [-5.42, -9.12, 26.61], [-6.15, -7.28, 25.84], [-3.1, -3.64, 36.73], [-5.04, -4.55, 35.89], [-3.68, -5.01, 34.22], [-5.64, -5.92, 33.36], [-3.11, -3.64, 31.69], [-5.05, -4.55, 30.83], [-3.69, -5.01, 29.17], [-5.65, -5.92, 28.29], [-4.26, -6.34, 26.66], [-5.02, -4.52, 25.86], [-1.94, -0.9, 36.73], [-3.88, -1.82, 35.89], [-2.52, -2.27, 34.22], [-4.47, -3.19, 33.36], [-1.94, -0.91, 31.69], [-3.89, -1.82, 30.83], [-2.52, -2.25, 29.14], [-4.48, -3.18, 28.31], [-3.08, -3.64, 26.66], [-3.94, -1.9, 25.86], [-9.32, -10.94, 36.73], [-6.6, -0.9, 35.89], [-5.24, -1.36, 34.22], [-7.19, -2.28, 33.36], [-9.33, -10.94, 31.69], [-6.61, -0.91, 30.83], [-5.24, -1.35, 29.13], [-7.19, -2.27, 28.28], [-5.83, -2.75, 26.63], [-6.61, -0.95, 25.79], [-8.15, -8.2, 36.73], [-10.1, -9.11, 35.89], [-8.74, -9.57, 34.22], [-10.69, -10.48, 33.36], [-8.16, -8.2, 31.69], [-10.1, -9.11, 30.83], [-8.74, -9.59, 29.13], [-10.68, -10.49, 28.23], [-9.33, -10.94, 26.53], [-10.05, -9.03, 25.86], [-6.99, -5.46, 36.73], [-8.93, -6.37, 35.89], [-7.57, -6.83, 34.22], [-9.52, -7.75, 33.36], [-6.99, -5.47, 31.69], [-8.94, -6.38, 30.83], [-7.57, -6.83, 29.14], [-9.51, -7.75, 28.31], [-8.16, -8.19, 26.63], [-8.97, -6.41, 25.86], [-5.82, -2.73, 36.73], [-7.76, -3.64, 35.89], [-6.4, -4.1, 34.22], [-8.36, -5.01, 33.36], [-5.83, -2.73, 31.69], [-7.77, -3.64, 30.83], [-6.42, -4.1, 29.14], [-8.34, -5.02, 28.29], [-6.99, -5.47, 26.54], [-7.83, -3.66, 25.84], [-12.04, -10.02, 36.73], [-4.66, -10.93, 35.89], [-7.96, -0.45, 34.22], [-0.59, -1.36, 33.36], [-12.05, -10.03, 31.69], [-4.66, -10.94, 30.83], [-7.96, -0.45, 29.13], [-0.59, -1.37, 28.29], [-8.57, -1.82, 26.61], [-4.66, -10.94, 25.95], [-10.87, -7.29, 36.73], [-3.49, -8.2, 35.89], [-11.46, -8.66, 34.22], [-4.08, -9.57, 33.36], [-10.88, -7.29, 31.69], [-3.5, -8.2, 30.83], [-11.47, -8.68, 29.14], [-13.39, -9.57, 28.29], [-12.06, -10.01, 26.5], [-3.54, -8.16, 25.9], [-9.71, -4.55, 36.73], [-2.32, -5.46, 35.89], [-10.29, -5.92, 34.22], [-2.92, -6.84, 33.36], [-9.71, -4.56, 31.69], [-2.33, -5.47, 30.83], [-10.29, -5.93, 29.17], [-2.92, -6.84, 28.33], [-10.91, -7.29, 26.66], [-2.33, -5.47, 25.96], [-8.54, -1.82, 36.73], [-1.16, -2.73, 35.89], [-9.12, -3.19, 34.22], [-1.75, -4.1, 33.36], [-8.55, -1.82, 31.69], [-1.17, -2.73, 30.83], [-9.13, -3.18, 29.16], [-1.74, -4.09, 28.33], [-9.73, -4.6, 26.66], [-10.45, -2.78, 25.9]], "largest_force_eV_per_A": 0.046}, "run_times": ["structure search with the learned potential PET-MAD and D3 (204 atoms): 329 s on 16 vCPUs (AMD EPYC).", "r²SCAN+rVV10 relaxation of a slab in our DFT code, 5 runs (84 to 204 atoms): 67 to 1,772 s each on 16 vCPUs (AMD EPYC, Intel Xeon).", "r²SCAN+rVV10 single point of a slab in our DFT code, 2 runs (204 atoms): 261 to 329 s each on 60 vCPUs (AMD EPYC).", "r²SCAN+rVV10 single point of a slab in our DFT code, 3 runs (84 to 120 atoms): 103 to 131 s each on 16 vCPUs (AMD EPYC).", "r²SCAN+rVV10 relaxation of a slab in our DFT code, 2 runs (84 to 204 atoms): 663 to 2,767 s each on 16 vCPUs (AMD EPYC).", "r²SCAN+rVV10 single point of a slab in our DFT code (204 atoms): 2,037 s on 60 vCPUs (AMD EPYC).", "r²SCAN+rVV10 single point of a slab in our DFT code (84 atoms): 492 s on 16 vCPUs (AMD EPYC)."]}